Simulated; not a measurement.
{"formula": "Hg3CdF8", "space_group": "Pm-3m", "property": "spin–orbit splittings at the band edges", "method": {"name": "r²SCAN with spin–orbit coupling", "program": "dft", "known_error": "In our tests on 11 semiconductors with no atom heavier than tellurium, r²SCAN's split-off energies were typically 5% under the measured ones (in Carrier and Wei, arXiv:cond-mat/0403409), while its gaps are usually too narrow, and its spin splittings have had only one test against measurement (Sakano et al., arXiv:1205.3005)."}, "notes": ["The bands, and so the gap, were made self-consistent with spin–orbit coupling, with no atom moved.", "The crystal has an inversion, which with time reversal keeps every level twofold, so no band's spins are split.", "The remaining notes are on the crystal's structure and ground state.", "The gap of a halide in r²SCAN is typically 25 to 35% too narrow, by our tests.", "With spin–orbit coupling a gap in r²SCAN is usually too narrow, so it needn't be nearer the real one than the gap without."], "caution": "Some of these results are doubtful; see the notes after them.", "structure": {"cell": {"a": 5.508}, "sites": [["Hg", "3c", 0, 0.5, 0.5], ["Cd", "1a", 0, 0, 0], ["F", "8g", 0.2459, 0.2459, 0.2459]], "relaxed_in": "r²SCAN", "starting_structure": "a calculated one from the Alexandria database"}, "values": {"r²SCAN_gap_without_the_coupling_eV": 1.91, "r²SCAN_gap_with_the_coupling_eV": 1.54, "valence_top_at": "Γ", "conduction_bottom_at": "Γ", "valence_spin_splitting_meV": 0, "valence_spin_splitting_coefficient_α_eV_Å": 0, "conduction_spin_splitting_meV": 0, "conduction_spin_splitting_coefficient_α_eV_Å": 0}, "ground_state": {"method": "r²SCAN", "program": "dft", "energy_above_hull_meV_per_atom": 2, "magnetic_order": "none"}, "notes_on_the_results": {"notes": ["Without the coupling, the valence edge at Γ is a threefold level. With it, the second pair of levels there lies 307 meV lower than the first, and the third 307 meV lower. The closest fit to one threefold level has a split-off energy of 307 meV, with the reverse of the coupling's sign in p orbitals. That doesn't count as a value, since without the coupling another level lies only 139 meV beyond it, and may be among those pairs.", "Without the coupling, the conduction edge isn't a threefold level that lies clear of the other bands, so it gets no split-off energy."]}, "run_times": {"this_property": ["r²SCAN+SOC single point with band energies (12 atoms, 54 k-points, with a search for the band edges over many further k-points): 5 s on 16 vCPUs (Intel Xeon)."]}}